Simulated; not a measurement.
{"formula": "LaNb2O6Cl", "space_group": "Pnma", "property": "effective masses", "method": {"name": "r²SCAN without spin–orbit coupling or phonons, as the bare bands' conductivity masses, averaged over each edge's carriers at 300 K", "program": "The DFT code and BoltzTraP2 26.3.1", "known_error": "We have no test on bands as narrow as its holes', whose masses depend strongly on the functional, and whose real carriers often hop as small polarons, while in our tests the electrons' masses of 12 semiconductors were 8% off HSE06's."}, "notes": ["A carrier's mass is the harmonic mean over directions.", "The distance to the next band is the least at one k-point, among the states within 0.1 eV of the edge.", "The remaining notes are on the crystal's structure and ground state.", "In a wide-gap oxide of Ti, V, Nb, Ta, Mo or W, the gap in r²SCAN is typically 0 to 15% below the measured edge of absorption, by our tests."], "structure": {"cell": {"a": 9.814, "b": 7.314, "c": 8.386}, "sites": [["La", "4c", 0.179, 0.25, 0.31], ["Nb", "4a", 0, 0, 0], ["Nb", "4c", 0.2627, 0.25, 0.7661], ["O", "4c", 0.1685, 0.25, 0.5861], ["O", "4c", 0.4957, 0.25, 0.4203], ["O", "8d", 0.1053, 0.5561, 0.1971], ["O", "8d", 0.1726, 0.0488, 0.884], ["Cl", "4c", 0.3944, 0.25, 0.0699]], "relaxed_in": "r²SCAN", "starting_structure": "a calculated one from the Materials Project"}, "values": {"electron_mass_mₑ": 0.96, "electron_masses_by_direction_mₑ": {"along b": 0.53, "along a": 1.4, "along c": 1.9}, "electron_density_of_states_mass_mₑ": 1.0, "effective_density_of_conduction_states_at_300_K_per_cm3": 2.6e+19, "conduction_bottom_at": "Γ", "distance_to_the_next_conduction_band_eV": 0.15, "hole_mass_mₑ": 5.9, "hole_masses_by_direction_mₑ": {"along a": 2.9, "along c": 8.4, "along b": 22}, "hole_density_of_states_mass_mₑ": 6.6, "effective_density_of_valence_states_at_300_K_per_cm3": 4.3e+20, "valence_top_at": "Γ", "distance_to_the_next_valence_band_eV": 0.0}, "ground_state": {"method": "r²SCAN", "program": "dft", "energy_above_hull_meV_per_atom": 5, "magnetic_order": "none"}, "run_times": {"this_property": ["r²SCAN single point with band energies, 5 runs (40 atoms, 16 k-points): from 19 s (bands at 26 k-points) to 80 s (bands at 320 k-points) on 16 vCPUs (AMD EPYC), summing to 5.0 min.", "BoltzTraP2, band interpolation and Boltzmann transport (40 atoms, 16 bands, 391 irreducible k-points): 4 s on 4 vCPUs (AMD EPYC).", "Together these used 81 vCPU-minutes."]}}